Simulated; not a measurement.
{"formula": "ScFe3Ge2", "space_group": "P6/mmm", "property": "magnetocrystalline anisotropy and orbital moments", "method": {"name": "r²SCAN with spin–orbit coupling, in the projected form, by second variation, summed by tetrahedra, without the spins' canting", "program": "dft", "known_error": "On 20 ferromagnetic metals in our tests, given their measured structures and orders, it had the measured easy direction for 16 and the anisotropy constant within a factor of two for 10, but another order can reverse its sign. r²SCAN has no unique form for spins that can tilt. On 60 random magnets with small cells, in the DFT code but with smearing, older PAW data and coarser k-meshes, the spin–orbit part in its multicollinear form, which we trust less, differed from the projected form's by a median of 21%, and had the other sign for 6."}, "notes": ["The anisotropy is for 0 K, and includes the dipolar energy. We haven't tested the orbital moments against measurements.", "The remaining notes are on the crystal's structure and ground state.", "r²SCAN puts the magnetic metals Cr, Fe and Co too low in energy beside many of their compounds, so one that has been made can seem unstable, most of all where that element is among its competing phases.", "r²SCAN can give a metal moments that are too large, or that the real one lacks, and can choose the wrong order."], "structure": {"cell": {"a": 5.067, "c": 3.922}, "sites": [["Sc", "1a", 0, 0, 0], ["Fe", "3g", 0.5, 0, 0.5], ["Ge", "2c", "1/3", "2/3", 0]], "relaxed_in": "r²SCAN", "starting_structure": "a calculated one from the Alexandria database"}, "values": {"anisotropy_constant_MJ_per_m3": -1.7, "anisotropy_energy_meV_per_magnetic_atom": -0.31, "easy_plane_at_right_angles_to": "c", "direction_is_clear_of_the_k_point_error": true, "orbital_moments_μB": {"spins along c": {"Fe": 0.051}, "spins along a": {"Fe": 0.054}}}, "ground_state": {"method": "r²SCAN", "program": "dft", "energy_above_hull_meV_per_atom": 80, "magnetic_order": "antiferromagnetic"}, "notes_on_the_results": {"notes": ["In the calculated order, spins are parallel out to 2.53 Å, and opposed in all of the Fe–Fe pairs at 3.92 Å and in none at 4.39 Å. The real crystal's pattern can be another.", "Spin–orbit coupling is added to the collinear state by second variation. In r²SCAN the spin moments within atomic spheres are Fe ±2.45 μB.", "The spins lie in the plane at right angles to c. Along c they cost 0.309 meV per magnetic atom more, so K = −1.70 MJ/m³, to within about 0.04 from the k-points and how they are summed.", "In meV per magnetic atom, the energy along a less that along c is made of −0.190 from spin–orbit coupling in second variation with smearing, −0.014 from removing the smearing and −0.105 from the dipolar fields between the atoms (without a sample's shape). Half the change in each element's spin–orbit energy is Sc −0.008, Fe −0.066, Ge −0.115. That splits what two elements cause together equally between them, and would add up to the first part if second order were exact.", "Orbital moments are means over a site's atoms, projected on orthogonalised (Löwdin) atomic orbitals, in second variation, and positive where parallel to the atom's spin.", "The dipolar part is summed over the spin density of the run without spin–orbit coupling. It leaves out each atom's field on itself, taking an atom to be all the points that lie nearest to it. With touching spheres as the atoms, it would be −0.104 meV per magnetic atom, in place of −0.105.", "In its projected form, r²SCAN sees the spin density only along the direction that is being tested, so a tilt of the spins away from that direction has no exchange field. Symmetry lets the spins cant when they lie along some of these directions. The projected form leaves out the energy of that canting, which can exceed the whole anisotropy, and reverse its sign.", "The finest k-mesh has 2,560 points. The directions' energies are summed on it by tetrahedra, which have no smearing but converge more slowly with the k-mesh. The density, the spin and orbital moments and the elements' shares have a Gaussian smearing of 0.1 eV. The PAW data and the cutoff, of 561 eV, are the defaults of the DFT code.", "The remaining notes are on the crystal's structure and ground state.", "Another structure of this formula, one from Alexandria in space group P6_3/mmc, lies 37 meV per atom below the crystal."]}, "run_times": {"this_property": ["r²SCAN single point (12 atoms, 320 k-points, spin-polarised): 82 s on 4 vCPUs (Intel Xeon).", "NumPy and SciPy, dipolar sum over the spin density: 17 s on 4 vCPUs (Intel Xeon).", "r²SCAN single point with force-theorem magnetic anisotropy, continued from the converged state (12 atoms, 320 k-points, 2,560-point k-mesh for the non-self-consistent bands, spin-polarised): 10 min on 4 vCPUs (Intel Xeon).", "Together these used 49 vCPU-minutes."]}}